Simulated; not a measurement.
{"formula": "Ta6CrAl", "space_group": "Pm-3", "property": "plasma frequency and Fermi velocity", "method": {"name": "r²SCAN", "program": "The DFT code and BoltzTraP2 26.3.1", "known_error": "In our tests on 28 metals, its plasma frequencies missed the measured ones by 13% in the median and were mostly too high, most of all in the magnets Fe and FeSn, at 1.7 and 2.6 times the measured."}, "notes": ["BoltzTraP2 interpolated the bands from 589 irreducible k-points. The sums over the Fermi surface are at 300 K, without spin–orbit coupling. The plasma frequency is Drude's, unscreened. All electrons are taken to have one mean free path λ, which isn't calculated. Correlations that make electrons heavier are left out.", "These are the figures of the magnetic order that is given, and can change much with that order.", "The remaining notes are on the crystal's structure and ground state.", "r²SCAN puts the magnetic metals Cr, Fe and Co too low in energy beside many of their compounds, so one that has been made can seem unstable, most of all where that element is among its competing phases.", "r²SCAN can give a metal moments that are too large, or that the real one lacks, and can choose the wrong order."], "values": {"plasma_frequency_eV": 3.4, "rms_fermi_velocity_1e5_m_per_s": 3.31, "resistivity_times_mean_free_path_1e-16_ohm_m2": 15.5, "spin_polarisation_of_current_percent": -1}, "structure": {"cell": {"a": 5.159}, "sites": [["Ta", "6f", 0.2471, 0, 0.5], ["Cr", "1a", 0, 0, 0], ["Al", "1b", 0.5, 0.5, 0.5]], "relaxed_in": "r²SCAN", "starting_structure": "a guess, made by putting other elements into a known structure and scaling its cell"}, "ground_state": {"method": "r²SCAN", "program": "dft", "energy_above_hull_meV_per_atom": 56, "magnetic_order": "ferromagnetic"}, "notes_on_the_results": {"notes": ["The mean plasma frequency is 2.39 eV for the majority spin and 2.42 eV for the minority spin, which add in squares. In these sums the two spins have 0.23 and 0.46 states per eV and atom, with root-mean-square velocities of 4.04 and 2.88 × 10⁵ m/s. With one relaxation time, the current's spin polarisation is 1%, in favour of the minority spin."]}, "run_times": {"this_property": ["r²SCAN single point with band energies, 7 runs (8 atoms, 686 k-points, spin-polarised): from 8 s (bands at 45 k-points) to 26 s (bands at 320 k-points) on 16 vCPUs (AMD EPYC), summing to 2.1 min.", "BoltzTraP2, band interpolation and Boltzmann transport, 4 runs (8 atoms): from 4 s (11 bands, 45 irreducible k-points) to 8 s (13 bands, 589 irreducible k-points) on 4 vCPUs (Intel Xeon), summing to 22 s.", "Together these used 35 vCPU-minutes."]}}